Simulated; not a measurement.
{"title": "Selective deposition: the packing of a layer of ethanedithiol [1,2-ethanedithiol] on amorphous Al₂O₃ with 7.2 OH per nm²", "series": [{"series": "Selective deposition: a layer of ethanedithiol [1,2-ethanedithiol] on each surface", "what_changes": "the surface"}, {"series": "Selective deposition: a layer of each inhibitor on amorphous Al₂O₃ with 7.2 OH per nm²", "what_changes": "the inhibitor"}], "layer": "a layer of C₂H₅S₂ from ethanedithiol, held by S–Al bonds, in place of some of the face's OH", "equation": "ethanedithiol + OH* → C₂H₅S₂* + H₂O", "notation": "A star marks what is bound to the surface.", "method": {"slab": "The slab was cut from a glass that the learned potential PET-MAD-S 1.6 quenched from the melt, and that r²SCAN+rVV10 relaxed to zero stress. Its lower part is held, and carries three split water molecules. That potential placed the water, and annealed the slab, and r²SCAN+rVV10 then chose among several forms. For this record DFT relaxed all but the 52 held atoms of the slab's 111 (Al₃₆H₁₄O₆₁), in a periodic cell of 10.36 by 10.70 Å at 90° (1.11 nm²) that is 30 Å high.", "dft": "Plane-wave PAW DFT, with a cutoff of 540 eV (around which the plane waves fade out), the Γ point alone, Gaussian smearing of 0.01 eV and a dipole correction. Each gas is one molecule in a box, at the same cutoff. Structures were converged on r²SCAN+rVV10's own forces, nearly always to 0.04 eV/Å, and to 0.1 unless a doubt says otherwise, by our optimiser, in which a learned potential only chooses the next point. Each energy is then a single point with a search for lower electronic states, magnetic ones included. The values in HSE06-D3(BJ), optB88-vdW, rev-vdW-DF2 and ωB97M-V are such single points on r²SCAN+rVV10's structures, and not those methods' own minima or saddles.", "form": "Its form is the product of a first reaction on the clean face: condensation of its S–H with the face's O–H group.", "search": "Molecules were added one at a time, from 333 starts in all, which the potential PET-MAD (PET-MAD-S 1.6, learned from r²SCAN without spin), with D3(BJ) added, relaxed and ranked. In that search each took the lowest site that was left, and the earlier ones kept theirs, though DFT may have preferred other sites at each coverage. The best were also annealed from 450 K with a second learned potential. At each listed coverage DFT took a few steps from the best few of each search, and relaxed the lowest. A lower packing may exist.", "lower_forms": "In r²SCAN+rVV10, the search for a precursor's reactions on this layer found the cell with 3 molecules 0.17 eV lower and the layer with a hole 0.06 eV lower. DFT relaxed each such form, in which molecules or protons have moved. The energies below are the lowest forms', but the structures, their other properties and the run times are the first search's. ωB97M-V wasn't run on all those forms, so some energies lack it."}, "known_errors": ["This method's transition states missed our check against measurements: r²SCAN+rVV10 put 18 of 19, mostly of small molecules on silicon and metals, lower against the gas than experiments do, and was off by 0.38 eV on average (76% of their mean size, or 3.7 decades in a rate at 250 °C), and rev-vdW-DF2 by 0.30 eV (59%). A second check judged r²SCAN+rVV10's mean errors by pass marks that we fixed beforehand. Its measurements are mostly of small molecules, and its desorptions mostly of weakly bound ones, near 200 K. The 55 free-energy barriers to desorption from metals were 22% off, mostly too high, which passes, but is no better than guessing one value for all (rev-vdW-DF2 was 30% off, mostly too low, and misses). Without Au and Ag r²SCAN+rVV10's error is 32%, which would miss. The 31 on bare oxides and graphite were 18% off, which passes (rev-vdW-DF2 was 29% off, and misses). The 20 prefactors of desorption were 1.5 decades off, mostly too high, which only just passes, but is no better than guessing one value for all. The 16 free-energy barriers to a first reaction on metals were 26% off, mostly too low, which misses (rev-vdW-DF2 was 26% off, mostly too low, and misses). The 14 free-energy barriers to a layer's decomposition on metals were 51% off, mostly too high, which misses, and is no better than guessing one value for all (rev-vdW-DF2 was 50% off, and misses). The worst was four times too high, in a perfect layer that left its fragments no free site, and 3 more layers gave no value. The 10 chances that a precursor reacts at a collision were 4.2 decades off, too high in 8, which misses, and is no better than guessing one value for all (rev-vdW-DF2 was 4.0 decades off, too high in 8, and misses). About half of those references are our estimates from the dose that saturates a face, whereas the calculation is for its best site. The 12 chances that H₂ or CH₄ reacts at a collision with a metal were 1.6 decades off, too high in 12, which passes (rev-vdW-DF2 was 1.0 decades off, too high in 10, and passes). The 43 full layers' densities were 27% off, which misses. On metals the outcome was right for 42 of 43 molecules that react on heating, and 18 of 27 that leave whole, which misses. Another 5 of its slowest cases hadn't ended. No rate was checked for a precursor of Mo, Ru or Hf, on a native oxide, or for any precursor on a layer.", "Of 30 random early layers that were searched again, twice as hard and from another seed, 28 (nine on conductors) were compared in r²SCAN+rVV10, as the other two had since been given another form. The full layer's count changed in 10 (36%), by one molecule in seven and by two in three, so its density is rough. At the same coverage the mean energy of adding moved by 0.05 eV on average (4% of its mean size), either way. The first molecule's moved by over 0.1 eV in five, and by 0.69 eV (32%) at most.", "This is one patch of 1.1 nm² of one glass, whose sites differ from each other and from other patches'.", "Every molecule takes one form, that of the first on the clean face, and counts only if it lies about as close to the face as that. Later reactions, such as further bonds to the face or cross-links, are left out, as are the barriers to adding each molecule. The cell holds a whole number of molecules, so the density comes in steps of 0.90 per nm². A real layer has disorder and gaps that so small a cell can't show.", "Energies are electronic ones, extrapolated to no smearing, with no zero-point, thermal or entropy terms and no spin–orbit coupling. They hold for this slab and coverage, and the slab's size wasn't varied for this case.", "These are calculated steps on ideal slabs, and no forecast of whether or where a film grows, even where the methods agree. A rule that we built on such steps called 22 of 50 published cases of selective deposition rightly (44%), where always saying “no selectivity” gets 25.", "The Al₂O₃ slab isn't in its lowest form. The values here count from the slab as it was prepared, unless they say otherwise."], "coverages": {"about": "An energy of adding is the equation's, for each molecule that was added since the row before, and is negative where that is favourable. Heights are those of each molecule's top atom above the clean face's four highest heavy atoms. The hidden share and the widest opening (a circle's diameter) are of the molecules' van der Waals spheres, seen from straight above. The spacing is the mean distance to the nearest molecule's foot. Charges are Bader's, for each molecule's largest fragment. All but the energies are r²SCAN+rVV10's.", "in_order": [{"molecules": 0, "per_nm2": 0.0, "protons_on_the_face": {"O–H": 8}, "dipole_e_Å": -0.24, "levels_from_the_vacuum_eV": {"highest_filled": -6.73, "lowest_empty": -2.13}}, {"molecules": 1, "per_nm2": 0.9, "energy_of_adding_eV": {"r²SCAN+rVV10": -0.2, "rev-vdW-DF2": -0.15, "optB88-vdW": -0.22, "HSE06-D3(BJ)": -0.39, "ωB97M-V": -0.22}, "bonds_to_the_face": {"S–Al": {"for_each_molecule": 2.0, "mean_Å": 2.41}}, "heights_Å": [2.9], "spacing_Å": 10.4, "hidden_share": 0.28, "widest_opening_Å": 7.8, "charge_e": -0.78, "protons_on_the_face": {"O–H": 7}, "dipole_e_Å": -0.13, "levels_from_the_vacuum_eV": {"highest_filled": -5.55, "lowest_empty": -1.95}}, {"molecules": 2, "per_nm2": 1.8, "bonds_to_the_face": {"S–Al": {"for_each_molecule": 1.5, "mean_Å": 2.4}}, "heights_Å": [1.9, 2.6], "spacing_Å": 6.4, "hidden_share": 0.53, "widest_opening_Å": 4.0, "charge_e": -0.78, "protons_on_the_face": {"O–H": 6}, "dipole_e_Å": -0.22, "levels_from_the_vacuum_eV": {"highest_filled": -5.33, "lowest_empty": -2.06}}, {"molecules": 3, "per_nm2": 2.7, "is": "the full layer", "energy_of_adding": "In r²SCAN+rVV10 it's +0.20 eV between the first search's packings, and +0.04 between the lowest forms found. What lowered one of the two cells may lower the other too, so it probably lies between those.", "bonds_to_the_face": {"S–Al": {"for_each_molecule": 1.3, "mean_Å": 2.36}}, "heights_Å": [1.9, 2.2, 3.6], "spacing_Å": 4.2, "hidden_share": 0.72, "widest_opening_Å": 2.7, "charge_e": -0.76, "protons_on_the_face": {"O–H": 5}, "dipole_e_Å": -0.62, "levels_from_the_vacuum_eV": {"highest_filled": -5.84, "lowest_empty": -2.7}}, {"molecules": 4, "per_nm2": 3.6, "is": "one more than the full layer", "energy_of_adding": "In r²SCAN+rVV10 it's +0.59 eV between the first search's packings, and +0.75 between the lowest forms found. What lowered one of the two cells may lower the other too, so it probably lies between those.", "bonds_to_the_face": {"S–Al": {"for_each_molecule": 1.5, "mean_Å": 2.37}}, "heights_Å": [2.0, 2.3, 3.1, 4.5], "spacing_Å": 3.6, "hidden_share": 0.89, "widest_opening_Å": 1.6, "charge_e": -0.76, "protons_on_the_face": {"O–H": 4}, "dipole_e_Å": -0.6, "levels_from_the_vacuum_eV": {"highest_filled": -5.87, "lowest_empty": -2.69}}]}, "full_layer": {"criterion": "By our own criterion the layer is full once further molecules would each gain over 0.5 eV less than the first, on average. That is the least limit that we use.", "molecules": 3, "per_nm2": 2.7, "count_by_each_method_among_the_listed_coverages": {"r²SCAN+rVV10": 3, "rev-vdW-DF2": 3, "optB88-vdW": 3, "HSE06-D3(BJ)": 3}}, "values": [{"quantity": "the energy of adding the first molecule", "eV": {"r²SCAN+rVV10": -0.2, "rev-vdW-DF2": -0.15, "optB88-vdW": -0.22, "HSE06-D3(BJ)": -0.39, "ωB97M-V": -0.22}, "agreement": "The slab's 5 methods with dispersion agree on the sign, and span 0.24 eV, or 120% of r²SCAN+rVV10's value."}, {"quantity": "the mean energy of adding a molecule, up to the full layer", "eV": {"r²SCAN+rVV10": -0.17, "rev-vdW-DF2": -0.17, "optB88-vdW": -0.27, "HSE06-D3(BJ)": -0.41}, "agreement": "The slab's 4 methods with dispersion agree on the sign, and span 0.24 eV, or 141% of r²SCAN+rVV10's value."}], "structure": {"about": "The full layer as r²SCAN+rVV10 relaxed it, in Å, without the hydrogens on carbon. The vacuum lies along +z.", "cell_in_the_plane": [[10.36, 0.0], [-0.07, 10.7]], "molecules": ["S 14.64 1.20 17.62; C 12.99 1.64 18.27; C 11.96 1.72 17.15; S 10.44 2.56 17.75; H 14.78 2.29 16.84", "S 6.66 5.61 17.73; C 4.93 6.26 17.76; C 4.82 7.76 17.55; S 3.08 8.29 17.32; H 7.26 6.69 18.27", "S 11.47 9.21 20.43; C 10.00 8.78 19.45; C 9.82 9.71 18.26; S 8.20 9.33 17.45; H 12.37 8.86 19.49"], "atoms_of_the_face_that_they_are_bonded_to": "Al 2.86 8.30 14.93; Al 9.19 2.54 15.90; Al 7.97 10.73 15.73; Al 7.60 5.63 15.33"}, "notes_on_the_results": {"doubts": ["At 200 °C, with the inhibitor at 100 Pa and what it gives off at 0.1 Pa, this layer's free energy is up to 0.3 eV a cell above that of a layer of 2 molecules, by r²SCAN+rVV10 and a lone molecule's thermal terms. So it would fill only with more of the inhibitor, or less of that gas."]}, "run_times": ["search for a layer's packing with the learned potential PET-MAD and D3(BJ), 6 runs (120 to 165 atoms): 303 to 570 s each on 32 vCPUs (AMD EPYC).", "r²SCAN+rVV10 relaxation, with the learned potential PET-MAD choosing the steps, 3 runs (111 to 125 atoms): 24 to 133 s each on 16 vCPUs (AMD EPYC, Intel Xeon).", "r²SCAN+rVV10 single point, with a search for lower electronic states, 9 runs (111 to 153 atoms): 44 to 124 s each on 16 vCPUs (AMD EPYC, Intel Xeon).", "anneals by molecular dynamics, and relaxations with a learned potential, and not DFT, 6 runs (118 to 153 atoms): 52 to 89 s each on one shared H100.", "r²SCAN+rVV10 start of a relaxation, with the learned potential PET-MAD choosing the steps, 30 runs (118 to 153 atoms): 32 to 147 s each on 16 vCPUs (AMD EPYC, Intel Xeon).", "r²SCAN+rVV10 relaxation of a molecule in the DFT code, with the learned potential PET-MAD choosing the steps, 2 runs (3 to 10 atoms): 15 to 42 s each on 8 vCPUs (AMD EPYC, Intel Xeon).", "r²SCAN+rVV10 single point of a molecule in the DFT code, with a search for lower electronic states, 2 runs (3 to 10 atoms): 11 to 23 s each on 8 vCPUs (AMD EPYC).", "search for a layer's weakest molecule with the learned potential PET-MAD and D3(BJ) (138 atoms): 55 s on 16 vCPUs (AMD EPYC).", "rev-vdW-DF2 single point, with a search for lower electronic states, 6 runs (111 to 139 atoms): 30 to 143 s each on 16 vCPUs (AMD EPYC, Intel Xeon).", "optB88-vdW single point, with a search for lower electronic states, 6 runs (111 to 139 atoms): 28 to 131 s each on 16 vCPUs (AMD EPYC, Intel Xeon).", "HSE06-D3(BJ) single point, with a search for lower electronic states (111 atoms): 16 s on one H200.", "ωB97M-V single point, with a search for lower electronic states (111 atoms): 22 s on one H200.", "HSE06-D3(BJ) single point, with a search for lower electronic states, 5 runs (118 to 139 atoms): 309 to 450 s each on 16 vCPUs (Intel Xeon).", "ωB97M-V single point, with a search for lower electronic states, 5 runs (118 to 139 atoms): 550 to 2,234 s each on 16 vCPUs (AMD EPYC, Intel Xeon).", "rev-vdW-DF2 single point of a molecule in the DFT code, with a search for lower electronic states, 2 runs (3 to 10 atoms): 14 to 18 s each on 8 vCPUs (AMD EPYC).", "optB88-vdW single point of a molecule in the DFT code, with a search for lower electronic states, 2 runs (3 to 10 atoms): 14 to 16 s each on 8 vCPUs (AMD EPYC).", "HSE06-D3(BJ) single point of a molecule in the DFT code, with a search for lower electronic states, 2 runs (3 to 10 atoms): 15 to 22 s each on 8 vCPUs (AMD EPYC).", "ωB97M-V single point of a molecule in the DFT code, with a search for lower electronic states, 2 runs (3 to 10 atoms): 54 to 56 s each on 8 vCPUs (AMD EPYC, Intel Xeon)."]}